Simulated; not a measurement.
{"property": "migration barrier of a dopant or an impurity", "host": "Al2O3", "host_structure": "corundum", "guest": "Ru", "defect": "interstitial Ru", "charge": 2, "unpaired_electrons": 0, "choice_of_charge": "A rough first look in r²SCAN tried the charges +4, +3, +2 and +1. This one was taken as the lowest of those over part of the gap. It needn't be the stable one at a given Fermi level.", "definition": "The highest point of the lowest path that was found on which the guest can travel without end in at least one direction, counted from the defect's lowest form (a form is a relaxed local minimum), at a fixed charge and spin. As for diffusion in equilibrium, the path needn't pass through that form, though a guest that starts there has to get out of it first. The guest may take a host atom's site while that atom stays beside it (within 3.3 Å for the lowest form, unless the path has a lower one, and about 4.7 Å on the way, or 0.3 Å more in the larger cell). It leaves out the energy to form the defect, and any trapping at others.", "method": "Plane-wave PAW DFT in our DFT code, on the host's r²SCAN lattice, with the supercell fixed and all atoms free. Forms were relaxed from many starts and joined by climbing-image elastic bands, in r²SCAN at 420 eV, in 80 sites with one mean-value k-point. The search then went on from its low forms and hops in 270 sites with the Γ point. In all it took 302 relaxations and 252 bands in r²SCAN. r²SCAN's barrier is from single points on the deciding structures, at 520 eV with one mean-value k-point. This spin's search had no spin polarisation, but single points showed that the saddle that is highest as a closed shell is lower once opposite spins may part. So the path's hops were relaxed again with spin polarisation and no net moment (broken symmetry), from the highest down, until the one that sets the barrier had been. Each kept its ends fixed, and began from the triplet's moments with those on one side reversed. Such a state mixes the singlet with higher spins, and the barrier has no spin projection. The HSE06 runs that are listed aren't used. A charged cell has a uniform background, and no correction, which would nearly cancel in a barrier. There is no zero-point, thermal, spin–orbit or added dispersion term.", "known_errors": "Against measured barriers of interstitials, r²SCAN missed 13 in covalent semiconductors, mostly silicon, by 0.11 eV on average (at worst 0.75 too low); 5 of H, Li and He in TiO₂, SnO₂ and In₂O₃ by 0.42 eV on average (at worst 1.15 too low); and 10 loosely measured ones, most in nitrides, by 0.43 eV on average (at worst 1.15 too low). HSE06 did about as well. None was of a halogen or in HfO₂, ZrO₂ or Al₂O₃, and a measured barrier can include trapping or be along a harder direction. The search can miss a lower form or path. A second one, with other random starts and twice the effort, moved 3 of 97 barriers by over 0.1 eV. VASP, on the same structures, came within 0.02 eV of 18 r²SCAN barriers of closed-shell defects in hosts with a gap, on average, and 0.11 at worst. None of those checks was of a broken-symmetry barrier, which needn't be nearer the truth than the closed shell's.", "doubts": ["Some of these results are doubtful; see the notes after them."], "migration_barrier_eV": {"r2SCAN": 4.34, "HSE06": null}, "r2SCAN_barrier_is_for_travel": "at least along [0 0 1], and perhaps in more directions, which were calculated only with closed shells", "why_null": {"HSE06": "HSE06 was run only as a closed shell, which in r²SCAN isn't the lowest electronic state at one or more of this path's saddles."}, "directions": null, "path": {"about": "Structures and energies here are r²SCAN's as relaxed, before the final single points, and energies count from form A. A letter stands for all of a form's copies by symmetry, and a hop may be taken either way. Up to five of the lowest forms are listed, with those on the path. Other atoms than those named may lie well off their sites. A hop with an expectation of S² was relaxed with spin polarisation, but for its ends, which keep the closed shell's structures, so that their energies are upper bounds. The forms and any other hops are closed shells. Apart from form A they may be too high for that reason, and so can't be ranked against the spin-polarised hops. Those that are likeliest to be are null. The record's other entries that were calculated only with closed shells, such as its directions, are null.", "forms": {"A": {"r2SCAN_energy_eV": 0.0, "is": "Ru between the sites. Nearest to the guest are 6 O at 2.05 Å and 2 Al at 2.27 Å."}, "B": {"r2SCAN_energy_eV": 0.57, "is": "Ru 0.3 Å from a site of Al, with a displaced Al atom 2.2 Å from it. Nearest to the guest are 6 O at 2.00 to 2.12 Å and 1 Al at 2.21 Å."}, "C": {"r2SCAN_energy_eV": 0.98, "is": "Ru on a site of Al, with a displaced Al atom 2.7 Å from it. Nearest to the guest are 6 O at 2.05 to 2.10 Å."}, "D": {"r2SCAN_energy_eV": 1.77, "is": "Ru between the sites. Nearest to the guest are 6 O at 2.04 to 2.07 Å and 2 Al at 2.27 to 2.29 Å."}, "E": {"r2SCAN_energy_eV": 2.07, "is": "Ru 0.3 Å from a site of Al, with a displaced Al atom 2.2 Å from it. Nearest to the guest are 6 O at 2.00 to 2.11 Å and 1 Al at 2.24 Å."}, "F": {"r2SCAN_energy_eV": 2.36, "is": "Ru between the sites, with a displaced Al atom 3.4 Å from it. Nearest to the guest are 6 O at 2.03 to 2.14 Å and 1 Al at 2.31 Å."}}, "hops": [{"hop": 1, "between": ["A", "F"], "largest_moves": "Al by 2.7 Å", "r2SCAN_energies_along_it_eV": [0.0, 0.57, 2.07, 3.17, 3.49, 2.92, 2.36]}, {"hop": 2, "between": ["F", "C"], "largest_moves": "Ru by 1.9 Å", "r2SCAN_energies_along_it_eV": [2.36, 4.34, 3.65, 1.63, 0.98], "is_the_highest": true, "its_moments_or_occupations_change_on_the_way": true, "expectation_of_S_squared_at_its_saddle": 1.31}, {"hop": 3, "between": ["C", "E"], "largest_moves": "Al by 2.7 Å", "r2SCAN_energies_along_it_eV": [0.98, 2.02, 3.66, 3.7, 3.3, 2.39, 2.07]}, {"hop": 4, "between": ["B", "E"], "largest_moves": "Al by 1.5 Å", "r2SCAN_energies_along_it_eV": [0.57, 1.48, 2.4, 2.2, 2.07]}, {"hop": 5, "between": ["B", "B"], "largest_moves": "Ru by 2.0 Å, Al by 1.7 Å and Al by 1.7 Å", "r2SCAN_energies_along_it_eV": null}], "a_sequence_of_hops_that_repeats": [1, 2, 3, 4, 5, 4, 3, 2, 1], "at_the_highest_saddle": "Nearest to the guest are 3 O at 1.91 to 2.05 Å."}, "other_spins_with_energies_over_this_lowest_form": [{"unpaired_electrons": 2, "lowest_form_eV": {"r2SCAN_in_the_smaller_cell": 2.24}, "top_of_its_path_eV": {"r2SCAN_in_the_smaller_cell": 4.78}}, {"unpaired_electrons": 4, "lowest_form_eV": {"r2SCAN_in_the_smaller_cell": 3.38}, "top_of_its_path_eV": {"r2SCAN_in_the_smaller_cell": 5.75}}], "r2SCAN_as_relaxed_by_sites_in_the_supercell_eV": {"270": 4.34}, "structures": {"about": "The cells are the host's r²SCAN ones. The atoms are those within 4.5 Å of the guest, in Å from it, as r²SCAN relaxed them. The saddle needn't lie beside the lowest form.", "space_group": "R-3c (167)", "conventional_cell_ang": [[4.759, 0.0, 0.0], [-2.379, 4.121, 0.0], [0.0, 0.0, 12.995]], "supercell_ang": [[-7.138, -12.364, 0.0], [-7.138, 12.364, 0.0], [0.0, -8.242, -12.995]], "lowest_form": ["Ru 0.00 0.00 0.00", "O -1.71 -0.06 -1.12", "O 0.80 1.52 -1.11", "O 0.91 -1.45 -1.11", "O -0.91 1.46 1.11", "O -0.80 -1.52 1.11", "O 1.72 0.06 1.11", "Al 0.00 0.00 2.27", "Al 0.00 0.00 -2.27", "Al -2.48 -1.40 0.24", "Al -0.02 -2.85 -0.25", "Al 2.46 -1.44 0.24", "Al -2.45 1.45 -0.24", "Al 2.48 1.40 -0.24", "Al 0.02 2.85 0.24", "O -3.10 0.13 1.08", "O -1.66 -2.62 -1.09", "O 1.44 -2.75 1.09", "O 3.10 -0.13 -1.09", "O -1.44 2.75 -1.09", "O 1.66 2.62 1.08", "O -0.76 -1.27 -3.31", "O -1.48 0.03 3.31", "O 0.72 -1.29 3.31", "O 0.76 1.27 3.31", "O 1.48 -0.02 -3.31", "O -0.72 1.30 -3.31", "Al 0.01 -2.79 2.43", "Al -2.42 -1.40 -2.43", "Al -2.42 1.39 2.43", "Al 2.43 -1.39 -2.43", "Al 2.42 1.41 2.43", "Al -0.01 2.80 -2.43", "O -3.85 -1.38 -1.09", "O -0.73 -4.03 1.08", "O -3.12 2.65 1.08", "O 3.12 -2.64 -1.09", "O 3.85 1.38 1.08", "O 0.73 4.03 -1.09", "O -3.32 -2.77 1.09", "O 0.74 -4.26 -1.09", "O -4.06 1.49 -1.09", "O 4.06 -1.49 1.09", "O -0.74 4.26 1.09", "O 3.32 2.77 -1.09"], "highest_saddle": ["Ru 0.00 0.00 0.00", "O -1.90 -0.06 -0.19", "O 1.33 -1.49 -0.14", "O 1.22 1.64 -0.13", "O -0.55 -1.40 1.91", "O -0.68 1.38 1.91", "O -0.55 -1.27 -2.39", "Al -2.31 1.47 0.69", "O 1.91 0.11 2.09", "O -0.56 1.37 -2.43", "Al 0.18 -2.76 0.66", "Al 0.20 0.02 2.88", "Al -2.33 -1.35 1.13", "O -1.47 -2.58 -0.18", "Al -2.16 -1.33 -1.57", "O -1.24 2.76 -0.17", "O 1.86 0.14 -2.40", "Al 0.21 2.85 1.16", "Al 0.09 2.77 -1.55", "Al 2.64 1.43 1.06", "Al 2.57 1.39 -1.28", "Al 2.60 -1.43 1.21", "Al 2.56 -1.40 -1.54", "O 3.32 0.09 -0.19", "Al 0.15 0.03 -3.52", "O -2.95 0.16 2.04", "O 1.64 -2.74 2.04", "O 1.84 2.69 2.10", "O -3.15 0.03 -2.37", "O -3.76 -1.41 -0.18", "O 1.86 2.77 -2.32", "O 1.85 -2.84 -2.35", "Al -2.20 1.41 -3.20", "O 0.92 4.06 -0.18", "Al 0.18 -2.71 -3.19", "O -3.91 1.55 -0.17", "Al -2.23 1.40 3.34", "O 3.38 -2.60 -0.18", "O 0.93 -4.21 -0.17", "Al 0.21 -2.75 3.33", "O -1.26 0.04 4.14", "O 3.44 2.74 -0.21", "O 0.91 -1.24 4.16", "O -2.93 2.68 1.99", "O -0.54 -3.97 1.99", "O 0.90 1.29 4.19"]}, "notes_on_the_results": {"doubts": ["The path was chosen, and its forms were relaxed, as closed shells. Only its highest hops were then relaxed with spin polarisation, so another path could be lower.", "At the saddle of hop 2, ⟨S²⟩ is above 1, so a quintet or higher spin is mixed in too."]}, "warnings_in_any_run_including_those_set_aside": {"cutoff_below_recommended": "The cutoff of 420 eV is below the recommended 500 eV.", "changed_orbitals": "An atom's p, d or f electrons moved to other orbitals or atoms between two SCF runs.", "neb_electronic_states": "The barrier may be based on energies from two different electronic states.", "neb_end_point": "The last end point is at least 1.234 eV higher than another geometry on the same side of the energy maximum, so the barrier from this end point is underestimated.", "changed_spin": "The magnetic moment of an atom or the cell changed by 0.2 Bohr magnetons between two SCF runs.", "lost_moment": "An atom or the cell lost its initial magnetic moment.", "barrier_in_doubt": "The path is highest at an end point, so it has no barrier, to the accuracy of force_tolerance."}, "run_times": ["a first look at one charge, with several r²SCAN relaxations side by side, in our DFT code (81 atoms): 257 s on 16 vCPUs (AMD EPYC).", "a stretch of the search, which is many r²SCAN relaxations and elastic bands, in our DFT code, 8 runs (81 to 271 atoms): 1,509 to 6,357 s each on 16 vCPUs (AMD EPYC).", "r²SCAN single point, in our DFT code, 12 runs (81 atoms): 8 to 17 s each on 16 vCPUs (AMD EPYC).", "r²SCAN single point, at the higher cutoff and on the finer mesh, in our DFT code, 2 runs (271 atoms): 39 to 42 s each on 16 vCPUs (AMD EPYC).", "relaxations in r²SCAN and then in HSE06, in our DFT code (81 atoms): 43 s on 16 vCPUs (AMD EPYC).", "elastic bands in r²SCAN and then in HSE06, with their ends' relaxations, in our DFT code (81 atoms): 246 s on 16 vCPUs (AMD EPYC).", "HSE06 single point, in our DFT code (81 atoms): 40 s on 16 vCPUs (AMD EPYC).", "r²SCAN single points that test a closed shell against spin-polarised states, in our DFT code (271 atoms): 225 s on 16 vCPUs (AMD EPYC).", "r²SCAN elastic band with opposite spins free to part, with its single points, in our DFT code (271 atoms): 1,048 s on 16 vCPUs (Intel Xeon).", "r²SCAN and HSE06 single points that test a closed shell against spin-polarised states, in our DFT code, 2 runs (81 atoms): 132 to 154 s each on 16 vCPUs (AMD EPYC)."]}